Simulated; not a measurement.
{"formula": "Ta4AlSiC2", "space_group": "P-6m2", "property": "electric field gradients and quadrupole couplings", "method": {"name": "r²SCAN", "program": "dft", "known_error": "In our tests on 74 crystals, 83 quadrupole couplings of various elements lay typically 10% from the measured ones, and within 25% four times in five, though small ones can be far off."}, "notes": ["The gradients are for atoms at rest. Vzz is the tensor's principal value of largest size. A coupling is the size of eQVzz/h, for the isotope's tabulated quadrupole moment Q (Stone, IAEA, INDC(NDS)-0833, 2021). A site's number counts its element's sites in the structure's order.", "Spin–orbit coupling is left out, which can move the gradients at and beside Ta. In our tests it moved some heavy elements' by next to nothing, and Bi's in Bi₂Se₃ by over half."], "caution": "Some of these results are doubtful; see the notes after them.", "structure": {"cell": {"a": 3.137, "c": 13.121}, "sites": [["Ta", "2g", 0, 0, 0.3539], ["Ta", "2h", "1/3", "2/3", 0.1668], ["Al", "1a", 0, 0, 0], ["Si", "1d", "1/3", "2/3", 0.5], ["C", "2i", "2/3", "1/3", 0.2595]], "relaxed_in": "r²SCAN", "starting_structure": "a calculated one from the Open Quantum Materials Database"}, "values": {"sites": {"Ta1": {"Vzz_1e21_V_per_m2": 3.85, "asymmetry": 0.0, "isotope": "181Ta", "quadrupole_coupling_size_MHz": 295, "highest_NQR_line_MHz": 63.3}, "Ta2": {"Vzz_1e21_V_per_m2": 9.69, "asymmetry": 0.0, "isotope": "181Ta", "quadrupole_coupling_size_MHz": 743, "highest_NQR_line_MHz": 159}, "Al": {"Vzz_1e21_V_per_m2": -4.03, "asymmetry": 0.0, "Vzz_axis": "along c", "isotope": "27Al", "quadrupole_coupling_size_MHz": 14.3, "highest_NQR_line_MHz": 4.28}, "Si": {"Vzz_1e21_V_per_m2": -4.86, "asymmetry": 0.0}, "C": {"Vzz_1e21_V_per_m2": 0.01}}}, "ground_state": {"method": "r²SCAN", "program": "dft", "energy_above_hull_meV_per_atom": 65, "magnetic_order": "none"}, "notes_on_the_results": {"notes": ["By Löwdin's projections, Al's p orbital along the axis of Vzz holds 0.98 electrons, and the two across it 0.68 each on average. These counts move charge from anions to cations, so they compare only between sites with like neighbours, and to about 0.03 electron. In our tests such counts followed large changes of a gradient, but not always those of about 10%.", "At Ta1, Ta2, Si and C, a coarser mesh of k-points may change the gradient by up to a quarter, or by 0.04 × 10²¹ V/m² where it is small.", "At C the asymmetry comes out as 0.00. Only Vzz is given as a value, and it shows only that the gradient is near zero, since in a metal so small a one may be mostly the k-mesh's noise."]}, "run_times": {"this_property": ["r²SCAN single point with electric field gradients (8 atoms, 4,732 k-points): 11 s on 16 vCPUs (AMD EPYC).", "r²SCAN single point with electric field gradients (8 atoms, 2,000 k-points): 20 s on 4 vCPUs (AMD EPYC).", "r²SCAN single point (8 atoms, 1,024 k-points): 16 s on 4 vCPUs (AMD EPYC).", "Together these used 5.3 vCPU-minutes."]}}